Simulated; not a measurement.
{"material": "amorphous SiO₂/largely crystalline HfO₂ with an oxide layer of Th, at 10.9×10¹⁴ cations/cm²", "family": "thinner and thicker dipole layers between amorphous silica and largely crystalline hafnia", "design": {"dopant": "Th", "codopant": null, "share": 50, "cations": 12}, "added_cations_1e14_per_cm2": {"Th": 10.88}, "method": "Learned potentials made this structure. NEP89 quenched the two films, and PET-MAD relaxed them, and then, with every mass set to 25 u, melted the middle of the stack at 5000 K, held it at 3200 K for 4.5 ps, cooled it to 1400 K in 9 ps and then to 100 K, and relaxed it. r²SCAN at 500 eV (PAW, Γ point, dipole correction) then relaxed it for up to 12 steps, towards 0.12 eV/Å. Atoms tagged 0 stayed where the potentials put them, and those tagged 2 moved as one body. The undoped stacks' and crystalline oxides' values were calculated beforehand in the DFT code, with the same PAW files. A threshold shift is the vacuum step of a blank, which is the same stack with a layer of HfO₂, less this stack's. The blank's layer has as many cations as this one. What HSE06 adds to the blank is taken from a blank with eight. No cell was tested for whether bonds still join the silica to the hafnia.", "check_against_measurements": "At this dose the method failed its check. With La, Al and Y, mean shifts from the blank were 0.37 V off, where predicting no shift gives 0.29, though the three came out in the measured order. From the stack with no layer, which wasn't the check's zero, they were 0.20 V off. The measured values were interpolated or scaled from other doses, and the other elements and quantities are unchecked at this one. No measured shift was compared for Th.", "limits": "There is no silicon channel, gate metal or fixed charge, and the layer was put at the interface by hand. The potentials have no explicit long-range electrostatics. PET-MAD's energies favour large dipoles more than r²SCAN's do, so it probably exaggerates differences between layers. The slab's free faces can set its gap. The melt's height is fixed by an assumed volume for each oxide, which the added thickness mostly repeats.", "note": "This is one small glass. Its step scatters from glass to glass by 0.6 to 1.2 V, depending on the layer, so only the mean of many is a prediction. A state's shares are as the DFT code divides it among the atoms, and another division would give other shares.", "zero_of_the_shifts": "The blank only adds HfO₂ to HfO₂, which should shift nothing, yet its vacuum step lies 0.41 ± 0.05 V from that of the stack with no layer, for an unknown cause. So the zero of these shifts is unsure by about that much, and those from the blank were mostly more negative than the measured ones.", "threshold_shift_of_all_cells_V": {"mean": -0.515, "standard_error": 0.069, "cells": 127, "mean_from_the_stack_with_no_layer": -0.105}, "r2SCAN": {"vacuum_step_hafnia_less_silica_eV": -1.656, "slab_gap_eV": 4.139, "highest_filled_state_shares": {"O": 0.94, "Si": 0.01, "Hf": 0.01, "Th": 0.05}, "lowest_empty_state_shares": {"O": 0.4, "Si": 0.0, "Hf": 0.57, "Th": 0.03}, "threshold_shift_V": 0.956, "largest_force_left_eV_per_angstrom": 0.073, "dopants": {"Th": {"effective_coordination_number": 6.05, "oxygen_bond_angstrom": 2.362, "share_of_its_oxygens_on_Si": 0.47, "share_of_its_oxygens_on_Hf": 0.53}}, "Si_O_Si_bridges": 36, "oxygens_on_one_Si": 24, "O_O_bonds": 0}, "structure_from_the_learned_potentials": {"cell_angstrom": [10.5, 10.5, 32.0], "elements": "O O O O O O Si Si O Si Si O Si Si O O O Si O O O O O Si O Si O O O O O O Si O O Si Si Si O Si O O O O Si O O O Si O O Si Si Si O Si O O O Si O Si O O O Si O O O Si O O O Hf O Hf O O Hf O O O O O Hf Hf O O O O O O Hf O Hf O O O O Hf O O O O O O Hf Hf Hf Hf O O Hf O O O Hf Hf O O O Hf O O O Hf Hf Hf O Hf O O O Hf Hf O O Hf O O O O O Hf O Th O O O Th O Th O O O O O O O O Th O Th Th Th Th O O O O O O Th Th O O Th O O Th", "tags": "010010110101110000001111100001100101110110010101000011100010001111111111211221122212122212112112111122211112121122222122212122222121121112112111111111111111111111111111111111111111", "positions_angstrom": [[6.141, 8.973, 7.668], [6.308, 0.684, 13.727], [9.391, 1.949, 9.428], [10.166, 5.298, 6.622], [0.967, 7.83, 10.276], [6.963, 2.756, 8.78], [8.34, 3.218, 9.568], [2.747, 0.918, 12.034], [1.742, 6.793, 5.85], [4.299, 8.953, 10.951], [8.683, 5.002, 7.228], [8.764, 0.533, 11.465], [7.753, 8.128, 17.88], [6.018, 1.64, 15.03], [5.403, 3.307, 6.823], [3.148, 7.397, 8.027], [1.824, 9.548, 8.351], [3.17, 6.574, 6.622], [3.683, 3.306, 8.8], [4.172, 9.455, 9.417], [6.643, 6.333, 10.705], [8.362, 1.152, 18.628], [9.719, 6.555, 11.855], [3.494, 3.422, 10.449], [4.244, 7.261, 10.797], [0.199, 6.823, 6.372], [8.494, 9.266, 6.944], [4.538, 7.1, 5.894], [6.724, 8.22, 5.373], [2.979, 1.269, 13.618], [3.687, 1.932, 11.11], [7.877, 6.436, 7.007], [0.592, 8.653, 8.938], [2.212, 4.083, 11.169], [10.077, 9.801, 9.421], [9.02, 0.404, 9.89], [0.444, 7.603, 11.803], [6.237, 9.587, 13.268], [7.638, 0.006, 9.182], [10.123, 4.242, 14.618], [5.277, 8.814, 14.313], [3.407, 5.007, 6.874], [8.854, 4.558, 8.802], [1.698, 7.005, 12.662], [5.357, 8.448, 6.311], [3.09, 3.566, 14.979], [4.016, 9.436, 6.653], [7.704, 4.425, 16.439], [8.147, 7.855, 6.162], [7.968, 3.675, 6.543], [6.979, 1.038, 6.835], [7.304, 10.127, 7.656], [6.428, 4.689, 15.474], [5.174, 5.965, 10.236], [9.398, 0.304, 14.123], [4.506, 4.257, 7.789], [0.11, 7.644, 7.774], [5.345, 5.358, 8.703], [10.364, 8.991, 12.432], [3.329, 9.028, 8.102], [9.567, 7.525, 5.394], [6.842, 2.643, 7.171], [8.264, 3.537, 11.153], [7.73, 8.915, 13.245], [3.96, 6.506, 18.368], [9.297, 9.233, 13.649], [4.6, 4.604, 11.04], [3.139, 9.844, 11.731], [10.202, 4.275, 19.981], [3.104, 1.931, 15.098], [2.075, 1.527, 16.28], [7.022, 1.266, 16.251], [10.38, 3.507, 26.625], [2.058, 0.01, 17.663], [10.364, 0.241, 23.047], [10.378, 10.197, 25.1], [5.128, 9.079, 24.813], [3.588, 0.98, 18.781], [6.997, 8.741, 21.235], [5.127, 6.357, 24.613], [5.129, 3.827, 24.803], [6.876, 3.508, 26.623], [10.295, 7.871, 22.69], [8.628, 9.082, 24.807], [5.13, 6.176, 22.395], [6.878, 4.946, 25.094], [10.38, 6.313, 26.565], [10.376, 1.064, 26.577], [7.02, 4.983, 22.764], [1.627, 9.077, 24.808], [5.086, 4.582, 20.879], [1.071, 5.937, 17.795], [1.627, 7.605, 26.197], [3.486, 10.411, 23.072], [3.922, 2.637, 19.803], [8.629, 3.832, 24.811], [0.797, 2.206, 21.366], [3.802, 7.742, 22.283], [8.624, 7.288, 20.712], [5.147, 0.91, 22.341], [5.136, 1.106, 24.616], [8.628, 6.36, 24.611], [3.375, 8.753, 26.627], [6.699, 2.19, 22.799], [8.625, 2.392, 21.163], [6.901, 7.468, 22.749], [5.711, 5.46, 18.942], [1.628, 2.358, 26.202], [8.796, 6.503, 22.55], [5.127, 7.606, 26.2], [10.254, 5.084, 22.919], [1.709, 9.423, 21.527], [10.38, 4.944, 25.094], [3.378, 6.311, 26.569], [1.632, 6.354, 24.611], [10.376, 8.754, 26.624], [3.378, 10.191, 25.099], [8.488, 0.952, 22.542], [6.877, 6.314, 26.568], [6.878, 8.755, 26.626], [8.629, 1.112, 24.616], [1.735, 0.781, 22.435], [1.63, 3.825, 24.807], [0.27, 9.978, 16.769], [3.379, 3.505, 26.624], [3.379, 4.943, 25.094], [8.627, 7.61, 26.196], [5.13, 2.36, 26.198], [3.38, 1.063, 26.568], [6.9, 3.538, 21.284], [1.624, 1.105, 24.619], [6.852, 10.191, 22.912], [3.314, 5.234, 22.943], [6.878, 10.198, 25.101], [9.978, 2.187, 19.626], [0.613, 0.565, 19.171], [10.228, 5.39, 15.709], [8.628, 2.359, 26.202], [5.321, 9.903, 20.824], [1.582, 6.788, 20.993], [6.882, 1.065, 26.576], [4.544, 1.349, 15.668], [9.36, 7.763, 17.929], [1.806, 7.602, 22.785], [9.733, 8.195, 14.801], [10.375, 8.77, 20.167], [1.735, 8.705, 18.761], [2.392, 3.865, 19.46], [5.632, 7.062, 20.482], [4.712, 7.851, 16.19], [7.434, 4.469, 19.525], [9.245, 5.115, 17.974], [7.076, 9.035, 16.736], [7.041, 6.676, 17.958], [8.679, 10.011, 21.146], [5.221, 5.366, 16.402], [0.795, 4.314, 13.473], [1.189, 1.246, 11.792], [5.803, 1.932, 20.4], [2.75, 9.055, 16.335], [6.216, 0.379, 18.371], [4.735, 9.15, 18.129], [3.639, 8.293, 19.964], [7.843, 5.648, 12.372], [2.717, 5.177, 13.1], [1.429, 4.423, 21.442], [10.065, 2.967, 17.746], [10.242, 2.658, 15.007], [4.778, 3.735, 18.332], [5.653, 9.364, 11.75], [8.804, 4.094, 13.676], [6.071, 3.232, 14.73], [9.823, 2.06, 12.562], [9.385, 1.156, 16.433], [2.778, 6.393, 15.486], [7.392, 9.04, 19.192], [2.873, 4.758, 17.158], [6.539, 5.751, 14.239], [3.429, 2.07, 21.758], [0.807, 7.684, 16.267]]}, "structure_after_r2SCAN": {"cell_angstrom": [10.5, 10.5, 32.0], "elements": "O O O O O O Si Si O Si Si O Si Si O O O Si O O O O O Si O Si O O O O O O Si O O Si Si Si O Si O O O O Si O O O Si O O Si Si Si O Si O O O Si O Si O O O Si O O O Si O O O Hf O Hf O O Hf O O O O O Hf Hf O O O O O O Hf O Hf O O O O Hf O O O O O O Hf Hf Hf Hf O O Hf O O O Hf Hf O O O Hf O O O Hf Hf Hf O Hf O O O Hf Hf O O Hf O O O O O Hf O Th O O O Th O Th O O O O O O O O Th O Th Th Th Th O O O O O O Th Th O O Th O O Th", "tags": "010010110101110000001111100001100101110110010101000011100010001111111111211221122212122212112112111122211112121122222122212122222121121112112111111111111111111111111111111111111111", "positions_angstrom": [[6.141, 8.973, 7.668], [6.557, 0.342, 13.569], [9.391, 1.949, 9.428], [10.166, 5.298, 6.622], [1.119, 7.762, 10.181], [6.963, 2.756, 8.78], [8.338, 3.224, 9.573], [2.822, 0.726, 11.926], [1.742, 6.793, 5.85], [4.398, 8.83, 10.886], [8.683, 5.002, 7.228], [8.793, 0.472, 11.452], [8.165, 7.596, 17.592], [6.299, 1.265, 14.89], [5.403, 3.307, 6.823], [3.148, 7.397, 8.027], [1.824, 9.548, 8.351], [3.17, 6.574, 6.622], [3.683, 3.306, 8.8], [4.172, 9.455, 9.417], [6.665, 6.124, 10.827], [8.809, 0.601, 18.383], [9.975, 6.366, 11.715], [3.496, 3.28, 10.427], [4.305, 7.163, 10.727], [0.199, 6.823, 6.372], [8.494, 9.266, 6.944], [4.538, 7.1, 5.894], [6.724, 8.22, 5.373], [2.992, 1.0, 13.525], [3.772, 1.788, 11.061], [7.877, 6.436, 7.007], [0.592, 8.653, 8.938], [2.192, 3.862, 11.15], [10.077, 9.801, 9.421], [9.018, 0.394, 9.876], [0.679, 7.442, 11.711], [6.476, 9.282, 13.057], [7.638, 0.006, 9.182], [10.268, 4.021, 14.55], [5.58, 8.381, 14.054], [3.407, 5.007, 6.874], [8.854, 4.558, 8.802], [1.898, 6.869, 12.629], [5.357, 8.448, 6.311], [3.354, 3.23, 14.858], [4.016, 9.436, 6.653], [8.016, 3.894, 16.405], [8.147, 7.855, 6.162], [7.968, 3.675, 6.543], [6.979, 1.038, 6.835], [7.304, 10.127, 7.656], [6.775, 4.247, 15.435], [5.213, 5.846, 10.264], [9.575, 0.037, 14.0], [4.506, 4.257, 7.789], [0.11, 7.644, 7.774], [5.345, 5.358, 8.703], [10.581, 8.844, 12.279], [3.329, 9.028, 8.102], [9.567, 7.525, 5.394], [6.842, 2.643, 7.171], [8.31, 3.538, 11.152], [7.977, 8.59, 12.991], [4.283, 5.81, 18.352], [9.518, 8.986, 13.494], [4.574, 4.491, 11.029], [3.271, 9.659, 11.738], [10.626, 3.714, 19.868], [3.334, 1.602, 14.971], [2.372, 1.198, 16.215], [7.289, 0.813, 16.096], [10.858, 2.77, 26.347], [2.455, -0.5, 17.424], [10.831, -0.473, 22.773], [10.856, 9.46, 24.822], [5.607, 8.342, 24.534], [4.062, 0.328, 18.532], [7.45, 8.035, 20.966], [5.606, 5.62, 24.335], [5.607, 3.09, 24.525], [7.355, 2.771, 26.344], [10.708, 7.173, 22.487], [9.106, 8.346, 24.529], [5.584, 5.457, 22.123], [7.357, 4.209, 24.815], [10.859, 5.576, 26.287], [10.854, 0.327, 26.298], [7.465, 4.263, 22.512], [2.106, 8.34, 24.53], [5.504, 3.885, 20.616], [1.427, 5.461, 17.574], [2.106, 6.868, 25.918], [3.942, 9.687, 22.8], [4.356, 1.994, 19.564], [9.108, 3.095, 24.533], [1.235, 1.574, 21.189], [4.229, 6.992, 22.048], [9.14, 6.583, 20.396], [5.596, 0.199, 22.078], [5.614, 0.369, 24.338], [9.107, 5.623, 24.332], [3.854, 8.016, 26.349], [7.14, 1.476, 22.533], [9.064, 1.738, 20.932], [7.418, 6.756, 22.476], [6.142, 4.822, 18.638], [2.107, 1.621, 25.923], [9.273, 5.785, 22.256], [5.606, 6.87, 25.921], [10.715, 4.361, 22.686], [2.147, 8.742, 21.266], [10.859, 4.207, 24.815], [3.857, 5.574, 26.291], [2.111, 5.618, 24.333], [10.855, 8.018, 26.346], [3.857, 9.455, 24.82], [8.945, 0.261, 22.274], [7.356, 5.577, 26.29], [7.357, 8.019, 26.347], [9.108, 0.375, 24.338], [2.19, 0.105, 22.174], [2.109, 3.088, 24.529], [0.667, 9.524, 16.504], [3.858, 2.768, 26.346], [3.858, 4.206, 24.816], [9.106, 6.873, 25.917], [5.608, 1.623, 25.92], [3.859, 0.326, 26.29], [7.318, 2.846, 21.022], [2.103, 0.368, 24.34], [7.322, 9.478, 22.649], [3.842, 4.425, 22.692], [7.357, 9.461, 24.822], [10.432, 1.635, 19.422], [1.053, 0.004, 18.975], [10.338, 5.154, 15.65], [9.107, 1.622, 25.924], [5.772, 9.207, 20.586], [2.011, 6.102, 20.781], [7.361, 0.328, 26.298], [4.79, 0.995, 15.434], [9.78, 7.274, 17.659], [2.212, 7.002, 22.525], [9.953, 7.868, 14.574], [10.8, 8.182, 19.846], [2.16, 8.159, 18.509], [2.752, 3.128, 19.216], [6.104, 6.403, 20.238], [5.128, 7.318, 15.912], [7.85, 3.886, 19.337], [9.665, 4.656, 17.94], [7.501, 8.526, 16.463], [7.452, 6.153, 17.719], [9.126, 9.335, 20.886], [5.548, 4.84, 16.402], [0.971, 4.18, 13.472], [1.279, 1.039, 11.609], [6.242, 1.25, 20.129], [3.152, 8.592, 16.096], [6.631, -0.214, 18.153], [5.206, 8.461, 17.886], [4.083, 7.644, 19.724], [8.072, 5.676, 12.417], [2.91, 4.965, 13.061], [1.914, 3.781, 21.258], [10.485, 2.51, 17.588], [10.396, 2.419, 14.838], [5.176, 3.068, 18.097], [5.83, 9.188, 11.563], [8.962, 3.972, 13.596], [6.414, 2.86, 14.59], [9.984, 1.986, 12.412], [9.742, 0.756, 16.24], [3.147, 5.956, 15.278], [7.844, 8.458, 18.939], [3.17, 4.209, 17.078], [6.786, 5.502, 14.372], [3.889, 1.356, 21.508], [1.142, 7.282, 15.966]]}, "run_times": ["melt and quench of 2 cells with the learned potential PET-MAD, 64 runs (180 atoms): 2,198 to 5,347 s each on 4 vCPUs (AMD EPYC, Intel Xeon).", "r²SCAN relaxation, 127 runs (180 atoms): 214 to 1,680 s each on 16 vCPUs (AMD EPYC, Intel Xeon).", "HSE06 single point, 4 runs (180 atoms): 546 to 1,137 s each on 16 vCPUs (AMD EPYC, Intel Xeon)."]}